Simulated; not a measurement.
{"formula": "K2VI4Br2", "space_group": "C2/m", "property": "magnetic ground state among collinear orders", "method": {"name": "r²SCAN+U+rVV10 (U = 1 eV on V)", "program": "dft", "known_error": "On oxides and halides with a U in our tests, it told rightly whether a magnet has a net moment or is an antiferromagnet in 158 of 184, missed measured ordered moments by 0.3 μB on average, and gave an order to 10 of 11 that really have none. Its competing phases and elements may have used any of our builds. Put on one zero, their energies agreed within 0.13 meV per atom in nine of ten, but about one magnetic run in fifty ended in another state."}, "notes": ["The moments are spins alone, and a site's is that within a sphere whose radius is about 0.4 of its atom's shortest bond.", "The values with spin–orbit coupling rest on a further run, with no atom moved and the spins started along c. All the others leave it out.", "The ground state's two gaps alone don't show whether spin–orbit coupling has inverted the bands.", "In our tests on five chlorides and bromides, the gap in r²SCAN with a U was up to 1.5 eV too narrow.", "A U can give moments to a compound with one d electron that really has none, as it does the metal SrVO₃, and VO₂, whose ions really pair."], "caution": "Some of these results are doubtful; see the notes after them.", "structure": {"cell": {"a": 12.575, "b": 8.106, "c": 8.118, "beta": 130.73}, "sites": [["K", "4i", 0.2494, 0, 0.782], ["V", "2a", 0, 0, 0], ["I", "8j", 0.0266, 0.241, 0.2662], ["Br", "4i", 0.2502, 0, 0.215]], "relaxed_in": "r²SCAN+U+rVV10 (U = 1 eV on V)", "starting_structure": "a calculated one, made by putting other elements into a structure from the Materials Project or the Crystallography Open Database and relaxing it with the learned potential PET-OMat"}, "values": {"magnetic_order": "ferromagnetic", "kind_of_order_is_decided_in_this_method": false, "net_moment_μB_per_formula_unit": 1.0, "magnetisation_T": 0.037, "site_moments_μB": {"V": 1.16, "Br": -0.07}, "with_spin_orbit": {"sizes_of_spin_moments_μB": {"V": 1.19}, "net_spin_moment_μB_per_formula_unit": 1.03}, "without_it_on_the_same_k_points": {"sizes_of_spin_moments_μB": {"V": 1.17}, "net_spin_moment_μB_per_formula_unit": 1.0}, "list_of_orders": [{"order": "spins opposed in half of the V–V pairs at 7.43 Å and half at 7.48 Å", "energy_meV_per_magnetic_atom": -0.3}, {"order": "parallel spins", "energy_meV_per_magnetic_atom": 0}, {"order": "spins opposed in none of the V–V pairs at 7.43 Å and all at 7.48 Å", "energy_meV_per_magnetic_atom": 0.2}, {"order": "spins opposed in all of the V–V pairs at 7.43 Å and none at 7.48 Å", "energy_meV_per_magnetic_atom": 0.5}]}, "ground_state": {"method": "r²SCAN+U+rVV10", "program": "dft", "energy_above_hull_meV_per_atom": 84}, "notes_on_the_results": {"notes": ["By their coarse meshes of k-points, the list's energies can be several meV off.", "The magnetic order is undecided, since the lowest states are too close to rank with confidence. One of them has opposed spins and no net moment, and the values are for another. The spins lie 7.4 Å or more apart and hardly couple, so they would be paramagnetic at all but the lowest temperatures.", "No state is clearly lower than this one, of those found from ten collinear starts. The list's distances and energies, per V, are from rougher runs with fewer k-points, on the structure relaxed from parallel spins. With the full k-points, and relaxed only where that promised a gain, the best other state lies 0.2 meV per V lower. That is so slight that parallel spins are shown by convention. In the rougher runs, an opposed order at +1.2 meV per V has a gap in r²SCAN+U+rVV10 that is 0.11 eV wider than parallel spins'. The list leaves out further states, from +1.2 up.", "The electrons with a U may settle in several states, and this is the lowest that a search found in this cell."]}}